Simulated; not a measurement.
{"formula": "Sc2SeS", "space_group": "R3m", "property": "surface energy and work function", "of": {"face": "(1 0 -1 1)", "terminations": ["Se, with Sc at 0.75 Å beneath it as cut", "S, with Sc at 1.27 Å beneath it as cut"]}, "method": {"name": "r²SCAN on a slab", "program": "dft", "known_error": "In our r²SCAN tests, work functions were 0.2 eV too low on average and up to 0.7 (37 faces of 16 crystals), and five elements' mean surface energies within 21% of measurement; compounds' are untested."}, "notes": ["The surface stress is rough: in our test on one face of a metal, it went from 0.8 to 1.9 N/m with the mesh and the thickness.", "The slab's two sides differ, so its energy and stress are their means, and any pair of numbers is in the order of the terminations.", "The slab is bare and stoichiometric. A learned potential (PET-OMat) chose its cut and starting positions, from which r²SCAN relaxed it, with its middle held. A reconstruction may have been missed, and no other thickness was tried."], "caution": "The crystal's structure or ground state is in some doubt; see the notes after the results.", "structure": {"cell": {"a": 3.685, "c": 19.399}, "sites": [["Sc", "3a", 0, 0, 0], ["Sc", "3a", 0, 0, 0.1853], ["Se", "3a", 0, 0, 0.4241], ["S", "3a", 0, 0, 0.5951]], "relaxed_in": "r²SCAN", "starting_structure": "a calculated one from the Alexandria database", "slab": {"atoms": 20, "thickness_A": 15.7, "surface_cell": {"a": 3.69, "b": 6.81, "gamma": 105.7}}}, "values": {"mean_surface_energy_J_per_m2": 1.06, "work_function_eV": [4.09, 4.08], "mean_tensile_surface_stress_averaged_over_directions_N_per_m": 0.6, "outer_atoms_move_out_from_slab_middle_A": [{"Se": 0.03}, {"S": -0.09}]}, "ground_state": {"method": "r²SCAN", "program": "dft", "energy_above_hull_meV_per_atom": 39, "magnetic_order": "none"}, "notes_on_the_results": {"notes": ["The cut breaks 20.7 Sc–Sc (3.57 to 3.69 Å), 12.4 Sc–S (2.54 to 2.59 Å) and 8.3 Sc–Se (2.76 to 2.81 Å) bonds per nm², for the two new faces together.", "Another cut of this face gives 1.29 J/m², as the mean of its two sides.", "The remaining notes are on the crystal's structure and ground state.", "The crystal lies 39 meV per atom above another structure of this formula, one built by analogy with a form of Sc₂CSe, in space group P6_3/mmc."]}, "run_times": {"this_property": ["The learned potential PET-OMat, first guess at the structure, which DFT may not use (4 atoms): 7 s on 4 vCPUs (Intel Xeon).", "The learned potential PET-OMat, screening and relaxations of candidate slabs, 4 runs (at most 112 atoms): from 27 s (1 face) to 56 s (12 faces) on 16 vCPUs, summing to 2.6 min.", "r²SCAN relaxation in a fixed cell, 4 runs (60 k-points, cell with vacuum): from 25 s (16 atoms, 5 steps) to 69 s (20 atoms, 5 steps) on 16 vCPUs (AMD EPYC), summing to 3.3 min.", "r²SCAN relaxation in a fixed cell (8 atoms, 100 k-points, cell with vacuum, 5 steps): 16 s on 4 vCPUs (AMD EPYC).", "r²SCAN single point, 5 runs: from 26 s (16 atoms, 135 k-points, cell with vacuum) to 70 s (20 atoms, 120 k-points, cell with vacuum) on 16 vCPUs (AMD EPYC), summing to 3.8 min.", "r²SCAN single point, 4 runs: from 28 s (8 atoms, 225 k-points, cell with vacuum) to 93 s (4 atoms, 2,520 k-points) on 4 vCPUs, summing to 3.8 min.", "Together these used 2.9 vCPU-hours.", "These runs were for 5 cuts of its faces together."]}}